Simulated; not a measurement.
{"formula": "NbMnB4", "space_group": "Pbam", "property": "altermagnetism and spin splitting", "method": {"name": "r²SCAN", "program": "dft", "known_error": "Its classing of a given order agreed with a second analysis for all 137 antiferromagnets in our tests, so it is as sure as the calculated order and structure."}, "notes": ["The remaining notes are on the crystal's structure and ground state.", "r²SCAN can give a metal moments that are too large, or that the real one lacks, and can choose the wrong order."], "caution": "The crystal's structure or ground state is in some doubt; see the notes after the results.", "values": {"is_altermagnet": false, "largest_spin_moment_within_a_sphere_μB": 1.82, "best_other_order_less_best_altermagnet_meV_per_magnetic_atom": -13}, "structure": {"cell": {"a": 5.728, "b": 11.202, "c": 3.175}, "sites": [["Nb", "4g", 0.1356, 0.1534, 0], ["Mn", "4g", 0.1346, 0.4107, 0], ["B", "4h", 0.0224, 0.694, 0.5], ["B", "4h", 0.118, 0.5483, 0.5], ["B", "4h", 0.1298, 0.9669, 0.5], ["B", "4h", 0.205, 0.8115, 0.5]], "relaxed_in": "r²SCAN", "starting_structure": "a calculated one from the Alexandria database"}, "ground_state": {"method": "r²SCAN", "program": "dft", "energy_above_hull_meV_per_atom": 126, "magnetic_order": "antiferromagnetic"}, "notes_on_the_results": {"notes": ["In the calculated order, spins are parallel out to 2.53 Å, and opposed in all of the Mn–Mn pairs at 3.18 Å and in all at 4.06 Å. The real crystal's pattern can be another.", "It isn't an altermagnet, since a translation takes one spin's atoms to the other's, which makes the two spins' bands the same at every k-point. Of the orders that were searched, the best altermagnet lies 13 meV per Mn higher. That compares the best order of each sort on the structure and k-points of the search's rougher runs, and so leaves out what each gains by relaxing.", "The remaining notes are on the crystal's structure and ground state.", "Against the structure on which the magnetic orders were first compared, the lowest one's relaxation strains the crystal by up to 1.4%."]}}